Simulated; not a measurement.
{"formula": "CoP4O12", "space_group": "P2_1", "property": "orbital make-up of the electronic states", "method": {"name": "r²SCAN+U (U = 2.3 eV on Co), with Löwdin's projections of the states", "program": "our DFT code", "known_error": "In our tests on eleven compounds of Cr to Ni, VASP's U, which acts on other orbitals than our DFT code's, gave the d states 1 to 9 points more of the valence edge, in one made the lowest empty state another band's, and moved the d states' centre up by up to 0.4 eV and the anion's p down by up to 0.6 in the five where those were compared, while another choice of orbitals often changes a share by 10 to 60% of itself."}, "notes": ["Our DFT code projects the states on free atoms' orbitals, made orthogonal by Löwdin's method, and our own script averages over energy, so counts and shares are approximate.", "A shell's centre is the mean energy of the middle 80% of its filled states, over all its element's atoms, and its marks are the means around their 10% and 90% points. Its count includes its share of the bonds, so a formally empty shell has one too.", "Energies are from the valence-band top, and states are counted down to −12 eV. A shell may have gaps between its marks, so its centre is a mean and needn't be a level. Weight in a distant band can pull a mark far out, and the centre too.", "The U lowers the filled states of the shell that it acts on and raises the empty ones, so these figures depend on its size.", "The shares of the highest filled and the lowest empty state are means over any states that are degenerate with them. Those within 0.3 eV can differ, since a flatter band nearby can outweigh that state.", "The rest of the states lies in shells that aren't named, such as most elements' outer s, or in no orbital, as between the atoms. Most metals' empty p shells aren't projected on, so their neighbours' counts and shares take in part of that weight.", "The remaining notes are on the crystal's structure and ground state.", "In our tests on oxides, the gap in r²SCAN with a U missed measured ones by 0.5 eV on average, and was about as often too wide as too narrow.", "r²SCAN+U can choose the wrong magnetic order, or give one to a crystal that really has none."], "caution": "Some of these results are doubtful; see the notes after them.", "structure": {"cell": {"a": 5.217, "b": 13.117, "c": 7.211, "beta": 100.1}, "sites": [["Co", "2a", 0.0058, -0.0011, 0.0108], ["P", "2a", 0.3263, 0.5943, 0.3748], ["P", "2a", 0.3775, 0.931, 0.3934], ["P", "2a", 0.4792, 0.3649, 0.9613], ["P", "2a", 0.4855, 0.1379, 0.9678], ["O", "2a", 0.1193, 0.5269, 0.2672], ["O", "2a", 0.1222, 0.9589, 0.274], ["O", "2a", 0.2008, 0.6925, 0.4242], ["O", "2a", 0.2236, 0.3747, 0.0236], ["O", "2a", 0.2288, 0.1269, 0.0275], ["O", "2a", 0.2888, 0.5763, 0.9339], ["O", "2a", 0.299, 0.9293, 0.9432], ["O", "2a", 0.3899, 0.8681, 0.5648], ["O", "2a", 0.4176, 0.7517, 0.0123], ["O", "2a", 0.4397, 0.3815, 0.7393], ["O", "2a", 0.4506, 0.1171, 0.7444], ["O", "2a", 0.476, 0.5398, 0.5537]], "relaxed_in": "r²SCAN+U (U = 2.3 eV on Co)", "starting_structure": "a calculated one from the Alexandria database"}, "values": {"filled_shells": {"Co 3d": {"electrons_per_atom": 6.7, "centre_eV": -4.69, "lower_mark_eV": -7.3, "upper_mark_eV": -1.0}, "P 3p": {"electrons_per_atom": 1.1, "centre_eV": -5.85, "lower_mark_eV": -10.2, "upper_mark_eV": -1.8}, "O 2p": {"electrons_per_atom": 5.0, "centre_eV": -3.04, "lower_mark_eV": -7.5, "upper_mark_eV": -0.6}}, "shares_within_0.3_eV_of_the_valence_band_top_percent": {"O 2p": 90, "Co 3d": 5, "P 3p": 2, "the rest": 3}, "shares_within_0.3_eV_of_the_conduction_band_bottom_percent": {"O 2p": 93, "P 3p": 2, "Co 3d": 2, "the rest": 3}, "shares_of_the_highest_filled_state_percent": {"O 2p": 93, "Co 3d": 3, "P 3p": 1, "the rest": 2}, "shares_of_the_lowest_empty_state_percent": {"O 2p": 93, "P 3p": 3, "Co 3d": 2, "the rest": 3}}, "ground_state": {"method": "r²SCAN+U", "program": "our DFT code", "energy_above_hull_meV_per_atom": 88, "magnetic_order": "antiferromagnetic", "kind_of_order_is_decided_in_this_method": false}, "notes_on_the_results": {"notes": ["What a shell has below the lowest energy that is counted, as in the 2s bands of N, O and F, is left out, so its count can be short. That limit may run through a band here, so the marks and centres of P 3p may depend on it.", "The remaining notes are on the crystal's structure and ground state.", "The electrons with a U may settle in several states, and this is the lowest that a search found in this cell."]}, "run_times": {"this_property": ["Our DFT code, r²SCAN+U single point with density of states (68 atoms, 48 k-points, 240-point k-mesh for the density of states, spin-polarised): 15 min on 16 vCPUs (AMD EPYC)."]}}